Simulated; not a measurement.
{"formula": "Ga2AlAsTe3", "space_group": "Cm", "property": "dielectric response", "method": {"name": "r²SCAN perturbation theory for the field, and r²SCAN+rVV10 finite displacements for the vibrations, at 0 K", "program": "dft", "known_error": "In our tests against measurements, in r²SCAN, electronic permittivities of main-group and closed-shell compounds were typically 4% too high (65 crystals), and static ones under 20 were 4% off (85, mostly measured at room temperature)."}, "notes": ["In our tests on crystals that have gaps under 1.5 eV and no Pb or Bi, the electronic permittivity was up to 40% off.", "The indices and the reflectance, at normal incidence, hold well below the gap and above the vibrations, and the polarisability is by Clausius and Mossotti's relation. A single permittivity is a mean over directions, and the single index and the reflectance follow from the mean electronic permittivity. The principal indices are listed lowest first, and the birefringence is their spread.", "Tensors have x along a and y in the plane of a and b, and a Born tensor is that of the atom at its site's listed position, with a row for each direction of the field. An element's sites are numbered in the structure's order.", "The listed frequencies are harmonic, at Γ and transverse, with each degenerate set given once. Stability away from Γ wasn't calculated.", "The static permittivity is for a cell that keeps its shape, so it leaves out any part from a piezoelectric strain.", "The values leave out spin–orbit coupling."], "caution": "Some of these results are doubtful; see the notes after them.", "structure": {"cell": {"a": 13.682, "b": 4.105, "c": 7.17, "beta": 99.07}, "sites": [["Ga", "2a", 0, 0, 0], ["Ga", "2a", 0.2523, 0, 0.7583], ["Al", "2a", 0.4989, 0, 0.5317], ["As", "2a", 0.0681, 0, 0.7024], ["Te", "2a", 0.311, 0, 0.4396], ["Te", "2a", 0.5772, 0, 0.2088], ["Te", "2a", 0.8075, 0, 0.9878]], "relaxed_in": "r²SCAN+rVV10", "starting_structure": "a calculated one, made by putting other elements into a structure from the Materials Project or the Crystallography Open Database and relaxing it with the learned potential PET-OMat"}, "values": {"static_permittivity": 12.4, "electronic_permittivity": 9.8, "ionic_permittivity": 2.6, "refractive_index": 3.13, "principal_refractive_indices": [3.115, 3.122, 3.156], "birefringence": 0.041, "reflectance_below_the_gap": 0.266, "electronic_polarisability_Å3_per_formula_unit": 35.4, "static_permittivity_tensor": [[12.2, 0, -0.1], [0, 13.1, 0], [-0.1, 0, 11.9]], "electronic_permittivity_tensor": [[9.89, 0, -0.1], [0, 9.7, 0], [-0.1, 0, 9.81]], "born_charges_e": [{"site": "Ga1", "mean": 2.37, "tensor": [[2.26, 0, -0.47], [0, 2.52, 0], [0.39, 0, 2.33]]}, {"site": "Ga2", "mean": 2.49, "tensor": [[2.7, 0, 0.02], [0, 2.54, 0], [-0.2, 0, 2.24]]}, {"site": "Al", "mean": 2.31, "tensor": [[2.2, 0, 0.45], [0, 2.32, 0], [-0.34, 0, 2.42]]}, {"site": "As", "mean": -2.08, "tensor": [[-1.98, 0, 0.01], [0, -2.28, 0], [0.08, 0, -1.98]]}, {"site": "Te1", "mean": -1.7, "tensor": [[-2.69, 0, -0.04], [0, -0.62, 0], [0.38, 0, -1.79]]}, {"site": "Te2", "mean": -1.73, "tensor": [[-0.72, 0, 0.51], [0, -2.12, 0], [0.45, 0, -2.36]]}, {"site": "Te3", "mean": -1.67, "tensor": [[-1.76, 0, -0.47], [0, -2.36, 0], [-0.76, 0, -0.88]]}], "infrared_active_frequencies_cm-1": [37, 49, 57, 78, 82, 95, 120, 153, 160, 172, 181, 212, 224, 236, 246, 286, 317, 367], "permittivity_that_each_adds": [0.25, 0.05, 0.01, 0.0, 0.02, 0.09, 0.07, 0.04, 0.12, 0.42, 0.22, 0.3, 0.05, 0.03, 0.25, 0.27, 0.24, 0.17], "other_optical_frequencies_cm-1": [], "highest_polar_longitudinal_frequency_cm-1": 377}, "ground_state": {"method": "r²SCAN+rVV10", "program": "dft", "energy_above_hull_meV_per_atom": 23, "magnetic_order": "none"}, "notes_on_the_results": {"notes": ["The least direct gap is only 0.47 eV in r²SCAN+rVV10, whose gaps are usually too narrow, so the electronic permittivity and the figures that grow with it may be too large. In our tests r²SCAN's ε∞ was 7% above measurement in GaAs, but 29% in Cu₂O, whose band edge has d states.", "Of the 2.60 that the ions add to the mean permittivity, 0.42 comes from the vibration at 172 cm⁻¹ (kinetic energy 63% Ga and 37% Te), 0.30 from that at 212 cm⁻¹ (71% Ga and 26% Te) and 0.27 from that at 286 cm⁻¹ (84% Al). The lowest vibration that adds 0.1 or more is at 37 cm⁻¹ (84% Te), and adds 0.25. The polar vibrations' mean frequency, weighted by what each adds and taken over inverse squares, is 97 cm⁻¹.", "The lowest optical vibration's kinetic energy is 84% Te, and the highest one's 87% Al.", "The remaining notes are on the crystal's structure and ground state.", "In r²SCAN+rVV10, a gap as narrow as this crystal's is often half the real one, or less."]}, "run_times": {"this_property": ["r²SCAN+rVV10 finite-difference Γ-point phonons with their ground state (7 atoms, 192 k-points): 3.7 min on 16 vCPUs (Intel Xeon).", "r²SCAN DFPT permittivity and Born charges with their ground state (7 atoms, 192 k-points, further k-points of its own for the field's response): 2.4 min on 16 vCPUs (AMD EPYC).", "Together these used 98 vCPU-minutes."]}}